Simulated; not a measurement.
{"formula": "RbTe3", "space_group": "C2/m", "property": "band gap", "method": {"name": "HSE06, without phonons or spin–orbit coupling, but for the values that name the coupling", "program": "dft", "known_error": "In our tests on 27 semiconductors to which it gave under 1 eV, HSE06 missed the measured gap by 0.2 eV on average."}, "notes": ["The change that spin–orbit coupling makes to the gap is from HSE06 made self-consistent with it.", "In our tests on 16 gaps under 4 eV, HSE06 with the coupling was 0.2 eV narrower than measured on average, and it can be 1 eV narrower in an ionic crystal.", "Coordinates of k are in the reciprocal axes of the conventional cell."], "structure": {"cell": {"a": 11.871, "b": 10.072, "c": 6.029, "beta": 118.98}, "sites": [["Rb", "4i", 0.1998, 0, 0.0168], ["Te", "4i", 0.4389, 0, 0.7159], ["Te", "8j", 0.0991, 0.2139, 0.4335]], "relaxed_in": "r²SCAN+rVV10", "starting_structure": "a calculated one from the Alexandria database"}, "values": {"band_gap_eV": 0.32, "gap_type": "indirect", "valence_top_at": "zone-boundary point k = (0.5, 0.5, −0.5)", "conduction_bottom_at": "zone-boundary point k = (1, 0, 0)", "least_direct_gap_eV": 0.57, "least_direct_gap_at": "zone-boundary point k = (0.5, 0.5, −0.5)", "band_gap_with_spin_orbit_eV": 0.21, "least_direct_gap_with_spin_orbit_eV": 0.51}, "ground_state": {"method": "r²SCAN+rVV10", "program": "dft", "energy_above_hull_meV_per_atom": 84, "band_gap_eV": 0.07, "band_gap_with_spin_orbit_eV": 0.0, "magnetic_order": "none"}, "notes_on_the_results": {"notes": ["The remaining notes are on the crystal's structure and ground state.", "Spin–orbit coupling takes the ground state's density of states at the Fermi level from 0.00 to 0.03 per eV per atom."]}, "run_times": {"this_property": ["HSE06 single point with band energies, 12 runs (8 atoms): from 17 s (18 k-points, bands at 9 k-points) to 73 s (45 k-points, bands at 10 k-points) on 16 vCPUs (Intel Xeon), summing to 5.8 min.", "HSE06+SOC single point with band energies, 4 runs (8 atoms, 36 k-points): from 96 s (bands at 8 k-points) to 1.9 min (bands at 15 k-points) on 32 vCPUs (Intel Xeon), summing to 7.0 min.", "Together these used 5.3 vCPU-hours."]}}